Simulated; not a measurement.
{"step": "Al(CH3)2* + MoF5* → Al(CH3)2F* + MoF4*", "face": "Mo(110)", "about": "Part of a network of reactions for the thermal atomic layer deposition of Mo on itself. The slab was cut from the crystal at rev-vdW-DF2's lattice (a = 3.149 Å), and is 6.7 Å thick, with its lowest 50% of atoms held. In rev-vdW-DF2's tests of this slab with Cl, CO and an adatom, a finer k-mesh than the energies' moved an energy of adsorption by up to 0.03 eV (1.5%), a wider cell (where the site was the same) by 0.02 eV (0.8%), and more held layers by 0.02 eV (0.9%), where the percentages are of those energies' mean size. ", "method": "Plane-wave PAW DFT in our DFT code. rev-vdW-DF2 made the structures and vibrations, from starts that learned potentials proposed, and r²SCAN+rVV10, optB88-vdW and RPBE are single points on those structures. optB88-vdW is close kin to rev-vdW-DF2, so their agreement shows little, and RPBE has no dispersion, so it binds large fragments too weakly. A star marks what is adsorbed. Each fragment is alone in its cell on a clean face, where a film that grows is crowded and rough. Energies are electronic, with no zero-point energy unless they say so. The slab is Mo64, with its lowest 32 atoms held, in a cell of 1.12 nm² by 25 Å, with a dipole correction. Its k-mesh is 2×2 shifted for structures and 3×3 for energies, which are extrapolated from a Gaussian smearing of 0.2 eV. Each energy had a search for lower electronic states. rev-vdW-DF2's also tested for a magnet, and the other methods have spin only where it found one. Wavenumbers are with the slab held still, so by the reduced mass the stretch of a bond to one of its atoms is too low, by up to about half where that atom is much the lighter. Reactants and products are each at their lowest found, and apart, from runs that aren't among those timed here. For a metal complex that any cycle doses, a whole silane, H2, O2, O3 and N2O, that is only among the forms in which it lands from the gas. Atoms count as bonded within 1.22 times the sum of their covalent radii plus 0.1 Å, and hollows of different stacking aren't told apart.", "search": "The learned potential PET-MAD began 18 scans and 40 guesses with the bonds half made, and refined the lowest, which it also tried at 24 other places. Another learned potential climbed from 32 copies of the lowest tops. DFT tried 1 of the lowest paths, and a lower one may exist. Moves between sites and conformers are taken to be faster than the step. One calculator jumped between all these structures, which is the likely cause of any warning on its trajectory's energy.", "known_errors": ["Against 15 barriers of small molecules on Ru, Rh, Ir and NiAl, derived from measurements (three are those of functionals that match molecular beams, one of them RPBE), the mean absolute error was 0.41 eV (46% of the mean size) in rev-vdW-DF2, 0.50 (55%) in r²SCAN+rVV10, 0.35 (39%) in optB88-vdW and 0.16 (18%) in RPBE. On average rev-vdW-DF2 put the 7 from the gas 0.56 eV (77%) too low, the 5 splittings on the surface 0.29 eV (31%) too low and the 3 recombinations 0.28 eV (22%) too high. In rev-vdW-DF2, 29 differences between them of over 0.2 eV (0.87 on average) were 58% off, and 86% had the right sign. So rev-vdW-DF2 missed our pass mark (0.2 eV and 25%, with differences under 50% off and 85% right in sign). RPBE met it. Trends between faces are barely tested. No measured case had a halogen, a precursor or a large ligand, or was on Mo or a silicide.", "In all 26 whole reactions that were checked against tabulated enthalpies (of metal halides, carbonyls and RuO₄), all four methods put the way from the gaseous precursor to the film too far uphill, by a mean 1.6 to 1.9 eV a molecule (47% to 57% of the mean size). Their spread doesn't show this error, and how it's shared among the steps is unknown.", "A random 162 steps were searched again on PET-MAD alone, about three times as hard and from another seed. In rev-vdW-DF2 its top was over 0.1 eV lower (about 14% of a typical barrier) in 24, and that much higher in 11. Only 10 of the lower ones were converged saddles that lead to the products, and those were at most 0.5 eV lower.", "As a test of the program alone, VASP made r²SCAN+rVV10 single points on the same structures for 1099 steps of smaller fragments without spin. Its barriers differed from our DFT code's by a mean 0.004 eV (0.6% of their mean size), and by at most 0.03."], "outcome": "On the lowest proposed path DFT couldn't converge this step's saddle, so the barrier is only an estimate, which may be too high or too low. The top is no stationary point: DFT relaxed it with its reacting coordinates held where PET-MAD's path was highest, and with springs on any other bond within the adsorbate that was about to part. ", "reaction_energy_eV": {"rev-vdW-DF2": -1.03, "r²SCAN+rVV10": -0.98, "optB88-vdW": -1.07, "RPBE": -0.86, "range": "0.21 eV, 21% of their mean size (0.09 eV without RPBE)", "signs": "agree"}, "in_rev-vdW-DF2": {"apart": {"Al(CH3)2*": "Al to 4 Mo; C to 1 Mo", "MoF5*": "Mo to 4 Mo; F to 1 Mo (×4)", "Al(CH3)2F*": "Al to 3 Mo; C to 1 Mo; F to 1 Mo", "MoF4*": "Mo to 4 Mo; F to 1 Mo (×4)"}, "at_the_top": {"bonds_to_the_slab_Å": {"Al1–Mo(s)": [2.62, 2.74], "C2–Mo(s)": [2.46], "Mo10–Mo(s)": [2.48, 2.8, 2.96, 3.04], "F11–Mo(s)": [2.17], "F13–Mo(s)": [2.15], "F14–Mo(s)": [2.19, 2.2], "F15–Mo(s)": [2.15]}, "own_bonds_Å": {"Al1–C2": 2.05, "Al1–C6": 1.96, "Mo10–F11": 2.02, "Mo10–F12": 1.92, "Mo10–F13": 2.0, "Mo10–F14": 2.43, "Mo10–F15": 2.08}, "bader_charge_e": -1.33, "bader_charges_e": {"Al1": 1.77, "C2": -0.76, "C6": -0.72, "Mo10": 1.59, "F11": -0.67, "F12": -0.62, "F13": -0.66, "F14": -0.71, "F15": -0.7}, "work_function_eV": {"clean": 4.84, "with_it": 5.13}, "d_band_centre_of_the_bonded_atoms_when_clean_eV": -0.21, "moment_of_the_cell_μB": 0.39, "largest_move_of_a_slab_atom_Å": 0.19, "wavenumbers_cm-1": "53i 20 52 81 85 88 93 106 126 134 157 176 188 207 215 217 223 252 281 286 293 313 365 405 454 473 486 498 570 615 636 641 682 1160 1187 1279 1377 1390 1402 2710 2930 2938 3001 3011 3037"}}, "notes": ["In optB88-vdW the top lies below the reactants or the products, so the barrier is only the rise to the higher of those."], "doubts": ["Some of these results are doubtful; see the notes after them."], "notes_on_the_results": {"doubts": ["Al(CH3)2F* has a pose 0.16 eV lower in rev-vdW-DF2 that counts as broken, though its Al–C distance is only 2.73 Å, so its energy depends on where a bond is taken to end."]}, "run_times": ["a search for a fragment's poses with the learned potential PET-MAD (73 atoms): 312 s on 16 vCPUs (Intel Xeon).", "a search for a step's saddles with the learned potential PET-MAD (79 atoms): 1,130 s on 16 vCPUs (Intel Xeon).", "rev-vdW-DF2 search for a saddle and its ends in our DFT code, with the learned potential PET-MAD choosing the steps, 2 runs (79 atoms): 914 to 4,302 s each on 16 vCPUs (Intel Xeon).", "rev-vdW-DF2 relaxation of a slab in our DFT code (64 atoms): 29 s on 16 vCPUs (AMD EPYC).", "rev-vdW-DF2 single point on a slab in our DFT code, with a search for lower electronic states, 3 runs (64 to 79 atoms): 20 to 591 s each on 16 vCPUs (AMD EPYC, Intel Xeon).", "r²SCAN+rVV10 single point on a slab in our DFT code, with a search for lower electronic states, 2 runs (64 to 79 atoms): 166 to 557 s each on 16 vCPUs (AMD EPYC, Intel Xeon).", "optB88-vdW single point on a slab in our DFT code, with a search for lower electronic states, 2 runs (64 to 79 atoms): 41 to 321 s each on 16 vCPUs (AMD EPYC).", "RPBE single point on a slab in our DFT code, with a search for lower electronic states, 2 runs (64 to 79 atoms): 45 to 267 s each on 16 vCPUs (AMD EPYC, Intel Xeon).", "searches for saddles and their ends with a learned potential, and not DFT (79 atoms): 25 s on one shared H100.", "rev-vdW-DF2 force constants of an adsorbate by finite differences in our DFT code, 3 runs (79 atoms): 1,074 to 3,013 s each on 16 vCPUs (AMD EPYC, Intel Xeon)."]}